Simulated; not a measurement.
{"formula": "Cs2Li2PuO4", "space_group": "C2/m", "property": "altermagnetism and spin splitting", "method": {"name": "r²SCAN+U (U = 1 eV on Pu)", "program": "dft", "known_error": "Its classing of a given order agreed with a second analysis for all 137 antiferromagnets in our tests, so it is as sure as the calculated order and structure."}, "notes": ["The values leave out spin–orbit coupling.", "The remaining notes are on the crystal's structure and ground state.", "The moments on plutonium are the spins alone, without the orbital moment, which opposes the spin and is usually as large or larger. The real moments on plutonium, and their order, may be quite different, or they may vanish.", "With spin–orbit coupling a gap in r²SCAN+U is usually too narrow, so it needn't be nearer the real one than the gap without.", "r²SCAN+U can choose the wrong magnetic order, or give one to a crystal that really has none."], "structure": {"cell": {"a": 12.725, "b": 3.587, "c": 6.934, "beta": 109.77}, "sites": [["Cs", "4i", 0.1453, 0, 0.5805], ["Li", "4i", 0.319, 0, 0.0185], ["Pu", "2a", 0, 0, 0], ["O", "4i", 0.1852, 0, 0.1082], ["O", "4i", 0.4807, 0, 0.1945]], "relaxed_in": "r²SCAN+U (U = 1 eV on Pu)", "starting_structure": "a calculated one from the Alexandria database"}, "values": {"is_altermagnet": false, "largest_spin_moment_within_a_sphere_μB": 3.57}, "ground_state": {"method": "r²SCAN+U", "program": "dft", "energy_above_hull_meV_per_atom": 0, "magnetic_order": "antiferromagnetic"}, "notes_on_the_results": {"notes": ["In the calculated order, spins are opposed in all of the Pu–Pu pairs at 3.59 Å. The real crystal's pattern can be another.", "It isn't an altermagnet, since a translation takes one spin's atoms to the other's, which makes the two spins' bands the same at every k-point. None of the orders that were searched is one."]}}